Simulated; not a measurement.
{"material": "amorphous SiO₂/largely crystalline HfO₂ with an oxide layer of 50% Be and 50% P", "family": "dipole layers between amorphous silica and largely crystalline hafnia", "design": {"dopant": "Be", "codopant": "P", "share": 50}, "added_cations_1e14_per_cm2": {"Be": 3.63, "P": 3.63}, "method": "Learned potentials made this structure. NEP89 quenched the two films, and PET-MAD relaxed them, and then, with every mass set to 25 u, melted the middle of the stack at 5000 K, held it at 3200 K for 4.5 ps, cooled it to 1400 K in 9 ps and then to 100 K, and relaxed it. r²SCAN at 500 eV (PAW, Γ point, dipole correction) then relaxed it for up to 12 steps, towards 0.12 eV/Å. Atoms tagged 0 stayed where the potentials put them, and those tagged 2 moved as one body. The undoped stacks' and crystalline oxides' values were calculated beforehand in the DFT code, with the same PAW files. A threshold shift is the vacuum step of a blank, which is the same stack with a layer of HfO₂, less this stack's. In trials with P alone, no chain of bonds joined the silica to the hafnia in 3 of 16 cells. The shift of such a cell is that of two separate faces with the oxide between them, and not of a bonded gate stack.", "check_against_measurements": "This method missed its check: for six elements, differences between mean shifts were 0.32 V off, where 0.25 was allowed and predicting no change gives 0.44. That supports a large change's direction, and not its size. The other quantities are unchecked. No measured shift was compared for Be. No measured shift was compared for P.", "limits": "There is no silicon channel, gate metal or fixed charge, and the layer was put at the interface by hand. The potentials have no explicit long-range electrostatics. PET-MAD's energies favour large dipoles more than r²SCAN's do, so it probably exaggerates differences between layers. The slab's free faces can set its gap. The melt's height is fixed by an assumed volume for each oxide, which the added thickness mostly repeats.", "note": "This is one small glass. Its step scatters from glass to glass by 0.6 to 1.2 V, depending on the layer, so only the mean of many is a prediction. A state's shares are as the DFT code divides it among the atoms, and another division would give other shares.", "zero_of_the_shifts": "The blank only adds HfO₂ to HfO₂, which should shift nothing, yet its vacuum step lies 0.26 ± 0.05 V from that of the stack with no layer, for an unknown cause. So the zero of these shifts is unsure by about that much, and those from the blank were mostly more negative than the measured ones. This layer's mean shift is negative from the blank and positive from the stack with no layer, so the calculation doesn't show which way it moves a threshold.", "threshold_shift_of_all_cells_V": {"mean": -0.254, "standard_error": 0.106, "cells": 126, "mean_from_the_stack_with_no_layer": 0.026}, "r2SCAN": {"vacuum_step_hafnia_less_silica_eV": -1.337, "slab_gap_eV": 3.729, "highest_filled_state_shares": {"Si": 0.0, "O": 0.94, "Hf": 0.06, "Be": 0.0, "P": 0.0}, "lowest_empty_state_shares": {"Si": 0.0, "O": 0.49, "Hf": 0.51, "Be": 0.0, "P": 0.0}, "threshold_shift_V": 0.176, "largest_force_left_eV_per_angstrom": 0.053, "dopants": {"Be": {"effective_coordination_number": 2.91, "oxygen_bond_angstrom": 1.545, "share_of_its_oxygens_on_Si": 0.3, "share_of_its_oxygens_on_Hf": 0.5}, "P": {"effective_coordination_number": 3.95, "oxygen_bond_angstrom": 1.535, "share_of_its_oxygens_on_Si": 0.06, "share_of_its_oxygens_on_Hf": 0.81}}, "Si_O_Si_bridges": 46, "oxygens_on_one_Si": 4, "O_O_bonds": 0}, "structure_from_the_learned_potentials": {"cell_angstrom": [10.5, 10.5, 29.0], "elements": "Si Si O O Si O Si O Si Si O O O O O O Si O O Si O O Si O O O O O Si O O O O Si O O Si Si O O Si O Si Si O O Si Si O O O O O O Si O O O O O O O Si O O Si O Si Si O O Si O O O O O O Hf O Hf O O O Hf O O O O O O O Hf O O Hf O O O Hf O Hf Hf Hf Hf O Hf O Hf Hf O Hf O O O O O Hf O O Hf Hf O O Hf Hf O O O O O O O O O Hf Hf O O O Hf O Hf Hf O O Be O Be P O O O O Be O P P O P O Be O O O O", "tags": "0101000011100001110111100100111111100110000111000101011000111001111011102221111221112111112212221111212212212112212121122121211112111222112111121111111111111111111111", "positions_angstrom": [[4.026, 0.804, 6.024], [9.109, 3.914, 10.368], [7.85, 9.579, 5.178], [7.21, 7.314, 9.83], [6.425, 9.243, 5.935], [7.815, 1.216, 8.392], [9.622, 6.257, 5.853], [5.628, 2.714, 8.671], [4.291, 7.728, 10.72], [2.691, 2.541, 10.509], [0.408, 6.128, 11.855], [0.784, 2.546, 5.333], [5.471, 4.987, 5.384], [0.204, 5.222, 5.153], [9.85, 6.064, 7.472], [4.763, 7.322, 9.208], [6.939, 2.101, 9.424], [1.966, 9.933, 9.435], [6.724, 6.075, 7.445], [6.154, 6.481, 8.944], [10.359, 4.228, 9.426], [3.497, 3.866, 10.05], [9.279, 6.19, 12.084], [9.876, 7.841, 5.506], [8.093, 5.905, 5.344], [4.415, 9.328, 10.736], [2.8, 4.302, 5.272], [1.184, 4.244, 7.346], [7.815, 8.458, 10.809], [9.537, 2.893, 11.515], [1.223, 6.388, 9.252], [1.997, 1.998, 9.149], [7.709, 0.906, 13.294], [4.71, 4.01, 8.972], [5.728, 5.078, 9.63], [3.598, 0.368, 7.557], [8.024, 10.09, 8.301], [1.265, 7.001, 10.754], [5.122, 7.091, 12.002], [4.524, 2.376, 5.868], [1.084, 0.961, 5.636], [5.212, 10.276, 5.551], [9.383, 9.387, 5.748], [0.178, 1.899, 12.073], [8.57, 5.297, 10.979], [3.802, 1.435, 10.864], [1.238, 4.073, 5.734], [2.177, 0.593, 8.346], [4.113, 4.438, 7.525], [8.741, 5.503, 13.484], [6.049, 7.687, 5.537], [2.819, 7.167, 11.08], [2.629, 0.649, 5.155], [8.425, 9.516, 9.752], [6.672, 0.42, 12.215], [6.734, 9.429, 7.538], [9.28, 9.691, 7.353], [1.032, 0.646, 7.224], [7.863, 3.39, 9.561], [3.601, 4.774, 12.847], [0.586, 8.458, 10.92], [10.432, 10.447, 5.054], [4.257, 4.004, 5.967], [6.679, 1.317, 10.817], [8.742, 7.687, 11.903], [1.274, 9.906, 10.91], [0.2, 0.582, 11.1], [0.467, 5.274, 8.366], [3.936, 0.054, 11.681], [6.903, 9.346, 11.789], [2.412, 10.107, 12.09], [6.55, 6.152, 5.851], [5.517, 9.819, 23.134], [7.983, 8.4, 21.791], [2.968, 9.942, 23.247], [9.626, 6.063, 18.085], [8.952, 4.251, 15.75], [0.144, 1.201, 21.163], [0.293, 1.234, 19.001], [10.49, 9.97, 23.29], [9.819, 1.396, 22.937], [6.623, 10.034, 19.582], [0.297, 8.248, 21.33], [5.106, 0.364, 12.748], [9.586, 4.733, 22.804], [6.886, 7.117, 19.322], [6.985, 1.038, 17.324], [5.822, 8.647, 17.204], [4.354, 4.645, 17.173], [0.234, 4.8, 21.08], [3.079, 6.6, 23.174], [8.007, 4.548, 21.62], [5.54, 1.23, 19.038], [0.583, 3.059, 23.083], [8.452, 6.425, 23.265], [6.739, 10.004, 21.564], [8.806, 1.238, 15.775], [9.575, 3.063, 18.372], [5.51, 4.975, 21.132], [3.036, 6.29, 17.503], [5.547, 1.343, 21.328], [5.055, 8.268, 19.186], [4.222, 8.282, 22.685], [1.912, 3.055, 21.558], [3.025, 2.891, 17.403], [2.735, 8.309, 21.271], [1.624, 10.005, 21.64], [1.769, 4.638, 17.748], [4.274, 1.096, 22.938], [7.836, 7.588, 17.611], [2.228, 5.934, 15.388], [9.644, 8.075, 22.842], [0.392, 6.485, 23.146], [4.158, 10.154, 19.412], [2.812, 4.847, 21.33], [4.185, 2.994, 19.222], [5.8, 1.786, 23.945], [5.448, 4.536, 19.106], [6.769, 2.854, 19.063], [8.67, 3.005, 23.646], [6.948, 6.374, 21.747], [0.242, 4.472, 19.021], [8.058, 0.915, 22.216], [5.598, 8.521, 14.566], [4.342, 4.983, 22.839], [5.948, 5.26, 15.829], [4.218, 1.214, 17.446], [4.304, 6.284, 19.121], [6.93, 4.918, 17.748], [3.498, 3.06, 23.008], [1.454, 10.16, 19.464], [5.462, 8.212, 21.131], [5.762, 5.906, 13.913], [5.571, 6.812, 23.121], [2.752, 1.191, 21.416], [1.706, 6.509, 21.576], [7.74, 3.132, 17.16], [3.22, 8.201, 18.187], [6.03, 4.338, 23.625], [9.241, 0.416, 18.1], [2.896, 10.183, 17.873], [8.176, 9.349, 16.519], [2.301, 4.331, 14.172], [6.859, 2.853, 22.706], [10.334, 1.52, 13.57], [10.09, 6.444, 15.235], [8.934, 1.221, 14.132], [1.648, 2.694, 11.787], [0.963, 6.674, 15.718], [8.295, 0.304, 16.892], [1.129, 6.65, 19.374], [9.715, 8.394, 18.565], [1.608, 1.314, 17.461], [4.466, 6.965, 16.12], [4.782, 5.659, 12.74], [6.449, 3.382, 15.708], [4.904, 8.462, 15.916], [9.628, 5.08, 14.703], [2.94, 3.052, 15.446], [0.136, 7.246, 18.333], [1.422, 2.893, 19.577], [5.734, 7.4, 13.488], [1.063, 7.434, 17.089], [7.335, 6.681, 16.022], [0.289, 4.302, 14.08], [3.735, 9.423, 16.006]]}, "structure_after_r2SCAN": {"cell_angstrom": [10.5, 10.5, 29.0], "elements": "Si Si O O Si O Si O Si Si O O O O O O Si O O Si O O Si O O O O O Si O O O O Si O O Si Si O O Si O Si Si O O Si Si O O O O O O Si O O O O O O O Si O O Si O Si Si O O Si O O O O O O Hf O Hf O O O Hf O O O O O O O Hf O O Hf O O O Hf O Hf Hf Hf Hf O Hf O Hf Hf O Hf O O O O O Hf O O Hf Hf O O Hf Hf O O O O O O O O O Hf Hf O O O Hf O Hf Hf O O Be O Be P O O O O Be O P P O P O Be O O O O", "tags": "0101000011100001110111100100111111100110000111000101011000111001111011102221111221112111112212221111212212212112212121122121211112111222112111121111111111111111111111", "positions_angstrom": [[4.026, 0.804, 6.024], [9.122, 3.911, 10.378], [7.85, 9.579, 5.178], [7.283, 7.3, 9.811], [6.425, 9.243, 5.935], [7.815, 1.216, 8.392], [9.622, 6.257, 5.853], [5.628, 2.714, 8.671], [4.364, 7.806, 10.643], [2.757, 2.566, 10.47], [0.501, 6.121, 11.744], [0.784, 2.546, 5.333], [5.471, 4.987, 5.384], [0.204, 5.222, 5.153], [9.85, 6.064, 7.472], [4.832, 7.379, 9.139], [6.948, 2.104, 9.424], [2.019, 9.915, 9.418], [6.724, 6.075, 7.445], [6.196, 6.496, 8.934], [10.368, 4.254, 9.441], [3.508, 3.907, 10.008], [9.394, 6.179, 12.053], [9.876, 7.841, 5.506], [8.093, 5.905, 5.344], [4.491, 9.407, 10.651], [2.8, 4.302, 5.272], [1.184, 4.244, 7.346], [7.885, 8.443, 10.793], [9.597, 2.887, 11.5], [1.27, 6.411, 9.188], [2.031, 1.995, 9.146], [7.839, 0.888, 13.267], [4.737, 4.032, 8.959], [5.743, 5.106, 9.629], [3.598, 0.368, 7.557], [8.024, 10.09, 8.301], [1.346, 7.034, 10.681], [5.253, 7.206, 11.89], [4.524, 2.376, 5.868], [1.084, 0.961, 5.636], [5.212, 10.276, 5.551], [9.383, 9.387, 5.748], [0.287, 1.936, 12.018], [8.583, 5.276, 11.026], [3.882, 1.49, 10.86], [1.238, 4.073, 5.734], [2.177, 0.593, 8.346], [4.113, 4.438, 7.525], [9.052, 5.464, 13.492], [6.049, 7.687, 5.537], [2.902, 7.217, 11.002], [2.629, 0.649, 5.155], [8.462, 9.522, 9.746], [6.765, 0.411, 12.216], [6.734, 9.429, 7.538], [9.28, 9.691, 7.353], [1.032, 0.646, 7.224], [7.873, 3.393, 9.571], [4.029, 4.773, 12.672], [0.656, 8.478, 10.927], [10.432, 10.447, 5.054], [4.257, 4.004, 5.967], [6.734, 1.303, 10.816], [8.814, 7.667, 11.885], [1.355, 9.92, 10.902], [0.304, 0.619, 11.046], [0.467, 5.274, 8.366], [4.026, 0.096, 11.648], [6.982, 9.321, 11.798], [2.508, 10.129, 12.065], [6.55, 6.152, 5.851], [6.066, 9.979, 22.909], [8.532, 8.56, 21.566], [3.517, 10.103, 23.022], [10.15, 6.195, 17.848], [9.562, 4.361, 15.75], [0.689, 1.385, 20.945], [0.782, 1.382, 18.791], [11.04, 10.131, 23.065], [10.368, 1.556, 22.712], [7.119, 10.165, 19.372], [0.843, 8.39, 21.107], [5.192, 0.364, 12.731], [10.135, 4.894, 22.579], [7.407, 7.213, 19.141], [7.398, 1.128, 17.184], [6.325, 8.73, 17.014], [4.863, 4.759, 16.944], [0.781, 4.96, 20.856], [3.628, 6.76, 22.95], [8.556, 4.708, 21.395], [6.018, 1.368, 18.852], [1.132, 3.219, 22.859], [9.001, 6.586, 23.04], [7.288, 10.164, 21.339], [9.184, 1.35, 15.662], [10.071, 3.19, 18.232], [6.056, 5.128, 20.91], [3.535, 6.424, 17.263], [6.096, 1.504, 21.103], [5.549, 8.397, 18.979], [4.771, 8.443, 22.46], [2.461, 3.215, 21.333], [3.499, 3.024, 17.242], [3.284, 8.47, 21.046], [2.173, 10.166, 21.416], [2.266, 4.779, 17.528], [4.823, 1.256, 22.713], [8.347, 7.637, 17.407], [2.718, 6.004, 15.148], [10.193, 8.235, 22.617], [0.941, 6.646, 22.921], [4.654, 10.274, 19.194], [3.362, 5.008, 21.105], [4.68, 3.16, 19.043], [6.349, 1.947, 23.721], [5.959, 4.688, 18.885], [7.254, 3.0, 18.864], [9.219, 3.166, 23.421], [7.497, 6.535, 21.522], [0.755, 4.61, 18.81], [8.607, 1.076, 21.991], [6.105, 8.643, 14.379], [4.891, 5.144, 22.614], [6.449, 5.376, 15.582], [4.69, 1.364, 17.267], [4.806, 6.422, 18.885], [7.445, 5.066, 17.527], [4.047, 3.22, 22.783], [1.961, 10.318, 19.264], [6.002, 8.37, 20.914], [6.198, 6.035, 13.673], [6.12, 6.972, 22.896], [3.301, 1.352, 21.191], [2.255, 6.67, 21.352], [8.248, 3.245, 16.99], [3.71, 8.334, 17.966], [6.579, 4.499, 23.401], [9.671, 0.558, 17.976], [3.387, 10.318, 17.66], [8.651, 9.457, 16.39], [2.731, 4.362, 13.995], [7.408, 3.013, 22.481], [10.496, 1.52, 13.505], [10.595, 6.539, 14.987], [9.103, 1.238, 14.044], [1.738, 2.747, 11.747], [1.475, 6.787, 15.458], [8.716, 0.406, 16.783], [1.659, 6.796, 19.125], [10.243, 8.521, 18.335], [2.076, 1.442, 17.251], [4.948, 7.096, 15.892], [5.138, 5.746, 12.583], [7.034, 3.526, 15.474], [5.408, 8.588, 15.722], [10.108, 5.141, 14.594], [3.408, 3.133, 15.282], [0.663, 7.38, 18.087], [1.956, 3.039, 19.342], [6.083, 7.547, 13.266], [1.567, 7.559, 16.826], [7.839, 6.791, 15.786], [0.71, 4.34, 13.91], [4.265, 9.576, 15.814]]}, "run_times": ["melt and quench of 2 cells with the learned potential PET-MAD, 64 runs (166 atoms): 2,256 to 5,092 s each on 4 vCPUs (AMD EPYC, Intel Xeon).", "r²SCAN relaxation, 126 runs (166 atoms): 120 to 810 s each on 16 vCPUs (AMD EPYC, Intel Xeon).", "HSE06 single point, 4 runs (166 atoms): 592 to 668 s each on 16 vCPUs (AMD EPYC, Intel Xeon)."]}